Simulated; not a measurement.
{"formula": "CsNdHgSe3", "space_group": "Cmcm", "property": "infrared spectrum", "method": {"name": "r²SCAN+rVV10, from the harmonic vibrations at Γ and the Born charges, with the response to a field in r²SCAN", "program": "our DFT code", "known_error": "In our tests of r²SCAN on 200 measured infrared and Raman lines of 41 crystals, half of the frequencies were within 1.6% and nine in ten within 7%, soft ones worst, but no intensity was compared with a measurement; none of those tests used our PAW files with 4f in the core."}, "notes": ["By symmetry, the optical modes are 5Ag + 4B1g + B2g + 5B3g, seen in Raman spectra alone; 6B1u + 6B2u + 4B3u, seen in infrared spectra alone; and 2Au, seen in neither.", "Only a few kinds of bond are examined in naming a mode's motion, so it may also stretch others.", "The lines are at their harmonic, transverse frequencies. Stability away from Γ wasn't calculated. Intensities are areas, averaged over directions and for a mole of the formula as it's written. A relative one has the largest as 100, and is null where symmetry forbids the line. Brackets give the direction of the field that is absorbed. Only the main shares of the kinetic energy are given.", "The values leave out spin–orbit coupling.", "The remaining notes are on the crystal's structure and ground state.", "Nd is calculated as trivalent, with its 4f electrons held in the core, so their moment and levels are left out. Its PAW file is pslibrary's, regenerated with an added f projector that was set by agreement with VASP.", "The gap in r²SCAN+rVV10 is typically 20 to 30% too narrow, by our tests.", "With spin–orbit coupling a gap in r²SCAN+rVV10 is usually too narrow, so it needn't be nearer the real one than the gap without.", "The ground state's values with spin–orbit coupling are our DFT code's without it, plus the changes that VASP finds in r²SCAN, since our DFT code can't add it with our PAW files that hold 4f electrons in the core."], "caution": "Some of these results are doubtful; see the notes after them.", "structure": {"cell": {"a": 4.34, "b": 15.773, "c": 11.267}, "sites": [["Cs", "4c", 0, 0.2567, 0.25], ["Nd", "4a", 0, 0, 0], ["Hg", "4c", 0, 0.5461, 0.25], ["Se", "4c", 0, 0.9381, 0.25], ["Se", "8f", 0, 0.3742, 0.5471]], "relaxed_in": "r²SCAN+rVV10", "starting_structure": "a measured one from the Crystallography Open Database"}, "values": {"infrared_active_lines": 16, "strongest_line_cm-1": 114, "its_intensity_km_per_mol": 427, "total_intensity_km_per_mol": 1061, "highest_polar_longitudinal_frequency_cm-1": 196, "lines": [{"frequency_cm-1": 34, "symmetry": "Ag", "relative_intensity": null, "raman_active": true, "kinetic_energy": "Hg 67%, Se 17%, Cs 17%"}, {"frequency_cm-1": 34, "symmetry": "B1g", "relative_intensity": null, "raman_active": true, "kinetic_energy": "Hg 72%, Cs 19%"}, {"frequency_cm-1": 34, "symmetry": "B1u (∥ c)", "relative_intensity": 0, "raman_active": false, "kinetic_energy": "Cs 36%, Nd 31%, Se 31%"}, {"frequency_cm-1": 43, "symmetry": "B3u (∥ a)", "relative_intensity": 1, "raman_active": false, "kinetic_energy": "Hg 59%, Se 20%, Nd 20%"}, {"frequency_cm-1": 44, "symmetry": "Au", "relative_intensity": null, "raman_active": false, "kinetic_energy": "Nd 55%, Se 45%"}, {"frequency_cm-1": 46, "symmetry": "B2u (∥ b)", "relative_intensity": 0, "raman_active": false, "kinetic_energy": "Hg 48%, Nd 29%, Se 23%"}, {"frequency_cm-1": 47, "symmetry": "B3g", "relative_intensity": null, "raman_active": true, "kinetic_energy": "Cs 94%"}, {"frequency_cm-1": 51, "symmetry": "B1g", "relative_intensity": null, "raman_active": true, "kinetic_energy": "Cs 79%, Hg 20%"}, {"frequency_cm-1": 55, "symmetry": "B3u (∥ a)", "relative_intensity": 0, "raman_active": false, "kinetic_energy": "Cs 79%"}, {"frequency_cm-1": 55, "symmetry": "B1u (∥ c)", "relative_intensity": 2, "raman_active": false, "kinetic_energy": "Cs 45%, Se 25%, Nd 23%"}, {"frequency_cm-1": 57, "symmetry": "B3g", "relative_intensity": null, "raman_active": true, "kinetic_energy": "Hg 66%, Se 29%"}, {"frequency_cm-1": 69, "symmetry": "Ag", "relative_intensity": null, "raman_active": true, "kinetic_energy": "Cs 82%"}, {"frequency_cm-1": 72, "symmetry": "B1u (∥ c)", "relative_intensity": 3, "raman_active": false, "kinetic_energy": "Nd 43%, Hg 32%, Se 26%"}, {"frequency_cm-1": 74, "symmetry": "B2u (∥ b)", "relative_intensity": 9, "raman_active": false, "kinetic_energy": "Cs 81%"}, {"frequency_cm-1": 102, "symmetry": "B2u (∥ b)", "relative_intensity": 0, "raman_active": false, "kinetic_energy": "Nd 64%, Se 34%"}, {"frequency_cm-1": 114, "symmetry": "B1g", "relative_intensity": null, "raman_active": true, "kinetic_energy": "Se 96%"}, {"frequency_cm-1": 114, "symmetry": "B3u (∥ a)", "relative_intensity": 100, "raman_active": false, "kinetic_energy": "Se 52%, Nd 46%"}, {"frequency_cm-1": 115, "symmetry": "Au", "relative_intensity": null, "raman_active": false, "kinetic_energy": "Se 55%, Nd 45%"}, {"frequency_cm-1": 117, "symmetry": "B2g", "relative_intensity": null, "raman_active": true, "kinetic_energy": "Se 100%"}, {"frequency_cm-1": 123, "symmetry": "B1u (∥ c)", "relative_intensity": 89, "raman_active": false, "kinetic_energy": "Se 53%, Nd 37%"}, {"frequency_cm-1": 129, "symmetry": "B3g", "relative_intensity": null, "raman_active": true, "kinetic_energy": "Se 96%"}, {"frequency_cm-1": 130, "symmetry": "B3u (∥ a)", "relative_intensity": 1, "raman_active": false, "kinetic_energy": "Se 89%", "motion": "stretches Hg–Se"}, {"frequency_cm-1": 131, "symmetry": "B1g", "relative_intensity": null, "raman_active": true, "kinetic_energy": "Se 94%", "motion": "stretches Hg–Se"}, {"frequency_cm-1": 140, "symmetry": "Ag", "relative_intensity": null, "raman_active": true, "kinetic_energy": "Se 96%"}, {"frequency_cm-1": 140, "symmetry": "Ag", "relative_intensity": null, "raman_active": true, "kinetic_energy": "Se 87%", "motion": "stretches Hg–Se"}, {"frequency_cm-1": 149, "symmetry": "B1u (∥ c)", "relative_intensity": 16, "raman_active": false, "kinetic_energy": "Se 64%, Nd 35%"}, {"frequency_cm-1": 157, "symmetry": "B2u (∥ b)", "relative_intensity": 0, "raman_active": false, "kinetic_energy": "Se 73%, Nd 24%"}, {"frequency_cm-1": 159, "symmetry": "B2u (∥ b)", "relative_intensity": 12, "raman_active": false, "kinetic_energy": "Se 58%, Nd 42%"}, {"frequency_cm-1": 169, "symmetry": "B3g", "relative_intensity": null, "raman_active": true, "kinetic_energy": "Se 99%"}, {"frequency_cm-1": 174, "symmetry": "Ag", "relative_intensity": null, "raman_active": true, "kinetic_energy": "Se 97%", "motion": "stretches Hg–Se"}, {"frequency_cm-1": 183, "symmetry": "B2u (∥ b)", "relative_intensity": 12, "raman_active": false, "kinetic_energy": "Se 70%, Nd 19%", "motion": "stretches Hg–Se"}, {"frequency_cm-1": 187, "symmetry": "B3g", "relative_intensity": null, "raman_active": true, "kinetic_energy": "Se 75%, Hg 25%", "motion": "stretches Hg–Se"}, {"frequency_cm-1": 191, "symmetry": "B1u (∥ c)", "relative_intensity": 2, "raman_active": false, "kinetic_energy": "Se 68%, Hg 21%", "motion": "stretches Hg–Se"}]}, "ground_state": {"method": "r²SCAN+rVV10", "program": "our DFT code", "energy_above_hull_meV_per_atom": 0, "magnetic_order_without_4f_moments": "none"}, "notes_on_the_results": {"notes": ["The second strongest line, at 123 cm⁻¹, is 89% as strong as the strongest, so a small error could make them change places.", "The Born charges, as means over directions and each element's atoms, are 1.42 for Cs, 3.75 for Nd, 1.74 for Hg and −2.30 for Se. A line's dipole needn't follow from the mean Born charges, since their principal values run from 1.11 to 1.88 for Cs, from 1.63 to 4.94 for Nd, from 1.00 to 2.17 for Hg and from −3.48 to −1.32 for Se.", "The remaining notes are on the crystal's structure and ground state.", "The ground state's band edges weren't searched for again with spin–orbit coupling, so its gap with that may be too wide."]}, "run_times": {"this_property": ["Our DFT code, r²SCAN+rVV10 finite-difference Γ-point phonons with their ground state (12 atoms, 48 k-points): 5.8 min on 16 vCPUs (AMD EPYC).", "Our DFT code, r²SCAN DFPT permittivity and Born charges with their ground state (12 atoms, 48 k-points, 256-point k-mesh for the field's response in a reduced basis): 5.8 min on 16 vCPUs (AMD EPYC).", "Together these used 3.1 vCPU-hours."]}}